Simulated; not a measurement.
{"formula": "ScNiBi", "space_group": "F-43m", "property": "point defect", "of": {"defect": "C on Bi's site"}, "method": {"name": "HSE06 supercell at one k-point, with the atoms held where r²SCAN left them after a search in PBEsol, and corrected for its size", "program": "VASP 6.6.1, with our DFT code for the band gap and the permittivities, and pydefect 0.10.1 for the correction", "known_error": "Only two deep acceptors' levels were checked, which were 0.06 and 0.13 eV deeper than measured."}, "notes": ["Charges from +1 to −1 were calculated, in a supercell of 48 atoms whose images lie 10.8 Å apart. There, at one mean-value k-point, away from Γ, VASP relaxed ten defect structures with PBEsol, and then, with r²SCAN, the best at each charge that the defect held. A relaxation stops, often at its first step in the second functional, once it is predicted to gain under 4 meV more in the first or 8 meV in the second, and that gain is counted. One that runs out of steps may have up to 50 meV left. The size correction (after Kumagai and Oba) uses a static permittivity of 24.", "This method can miss carriers that trap themselves on low-spin Co in its oxides, so it may miss one on Ni here, and a shallow level may in truth be deep.", "Only the nearest neighbours are listed, so longer bonds may be left out.", "A shallow level's depth isn't the hybrid's own, since the model takes its mass and permittivity from the study in r²SCAN.", "The remaining notes are on the crystal's structure and ground state.", "Without spin–orbit coupling, the gap in r²SCAN of a compound of Pb, Bi or Po can be far wider than the real one, as it is in PbTe and Bi₂Te₃."], "values": {"host_band_gap_eV": 0.26, "stable_charges": [0, -1], "transition_levels": [{"charges": "0/-1", "above_valence_band_eV": 0.01, "below_conduction_band_eV": 0.25, "kind": "shallow acceptor"}]}, "structure": {"cell": {"a": 6.21}, "sites": [["Sc", "4a", 0, 0, 0], ["Ni", "4c", 0.25, 0.25, 0.25], ["Bi", "4b", 0.5, 0.5, 0.5]], "relaxed_in": "r²SCAN", "starting_structure": "a calculated one from the Materials Project"}, "ground_state": {"method": "r²SCAN", "program": "our DFT code", "energy_above_hull_meV_per_atom": 0, "magnetic_order": "none"}, "notes_on_the_results": {"notes": ["VASP then ran HSE06 on three of the defect's structures and on the perfect cell, with the atoms held. Those are the states that were stable in r²SCAN or might become so, and the hybrid hasn't tested any other charge. The valence-band top is the perfect cell's highest level, moved by r²SCAN's step from its k-point to the true top, and the gap of 0.3 eV is HSE06's by our DFT code. These values leave out spin–orbit coupling, which narrows the ground state's gap by 0.05 eV.", "As the Fermi level rises through the gap, the defect's charge goes from 0 to −1. (0/−1) is shallow: no deeper state of its hole was found, and a hydrogen-like model with a calculated band mass of 0.57 free-electron masses binds it by roughly 0.014 eV. No positive state was found to be stable in the gap (though the crossing (+1/−1) lies only 0.06 eV inside the valence band).", "Counting from the valence-band top, the study from r²SCAN's energies, in the same gap, has (0/−1) shallow, about 0.014 eV from the valence-band top by a hydrogen-like model.", "At a charge of −1, it has 3 Ni at 2.29 to 2.34 Å and 6 Sc at 2.68 to 3.12 Å, where Bi had 4 Ni at 2.69 Å and 6 Sc at 3.10 Å (of which 1 Ni is now 3.11 Å away), and lies 0.4 Å off the site."]}, "run_times": {"this_property": ["Our DFT code, r²SCAN single point (3 atoms, 6×6×6 k-mesh): 5 s on 4 vCPUs (AMD EPYC).", "Our DFT code, HSE06 single point with band energies (3 atoms, 6×6×6 k-mesh, bands at 1 k-point): 13 s on 16 vCPUs (AMD EPYC).", "Our DFT code, r²SCAN single point with band energies (3 atoms, 7×7×7 k-mesh, bands at 4 k-points): 6 s on 4 vCPUs (AMD EPYC).", "Our DFT code, r²SCAN DFPT Γ-point phonons, permittivity and Born charges with their ground state (3 atoms, 7×7×7 k-mesh, further k-points of its own for the field's response): 20 s on 4 vCPUs (AMD EPYC).", "pydefect, finite-size charge corrections, 10 runs: 2 to 3 s each on 4 vCPUs (AMD EPYC), summing to 21 s.", "Its runs, timed or not, include those on the perfect crystal, and the semilocal search for the defect's structures."]}}